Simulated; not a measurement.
{"defect": "a vacancy of O", "passivant": "S", "place": "0.7 Å into the amorphous SiO₂ from interface 2, the C face, (000-1), of 4H-SiC under SiO₂", "stack": "SiO₂ on the polar faces of 4H-SiC", "series": ["the passivants of one O vacancy (at O256, a vacancy of O) in a stack of SiO₂ on the polar faces of 4H-SiC, by the passivant"], "model": "The clean cell has 282 atoms and is 11.1 × 11.1 Å in the plane. It repeats 15 Å of 4H-SiC and 11 Å of amorphous SiO₂, with no vacuum. In the plane the 4H-SiC has r²SCAN's lattice constant (a = 3.078 Å). The film is one small, fully bonded network of about 2.2 g/cm³, which stands in for the glass. Interface 1 has 11 Si–O bonds to the film, with one C adatom on three Si. Interface 2 has eight C–Si and three C–O bonds to the film. The cell is one of 48 networks that were annealed by switching bonds under a model of springs, with eight H atoms on chosen sorts of site. The learned potential PET-MAD relaxed the lowest, and r²SCAN chose among eight for a low energy, a clean gap, a small field in the channel and a usual density. The cell was aged until 47 anneals and pushes with PET-MAD proposed nothing that r²SCAN put 0.01 eV lower. r²SCAN then relaxed its atoms and its period. A real interface has many local structures, and this is only one.", "method": "Plane-wave PAW DFT in our DFT code, with waves that fade out about a cutoff of 510 eV and end at 561, the one k-point (¼, ¼, ¼) and 0.01 eV of Gaussian smearing. The meta-GGA r²SCAN and the screened hybrid HSE06 each relaxed all the atoms, at a fixed lattice. The learned potential PET-MAD, which knows no charge, relaxed 48 starts of the bare defect and 48 with the passivant, and proposed their forms. Rough neutral single points, and then the relaxed states' orbitals, suggested which charges could be stable with the Fermi level between about -1.6 and 4.7 eV on HSE06's scale below. No charge past ±4 was tried, nor past ±2 in a cell that differs from the clean one only by an O atom or an added H. r²SCAN relaxed the likeliest forms, and any that were built by rule, with the charge +2, +1, 0, −1 or −2 when bare and +4, +2, +1, 0, −1 or −2 with the passivant. In each charge that the bare defect or the passivated one held, it also relaxed any new form among the lowest two that another learned potential found from those forms and 32 or more distortions. For the bare and the passivated defect that search had two rounds, whose starts and forms are counted together, repeats included. The second had more and other distortions, and handed up to twice as many forms to r²SCAN. HSE06 relaxed the lowest of them, and further starts. Each charge's lowest state was then solved again with a free spin and a search for lower electronic states. A charge counts only if it stays at the defect, and its periodic images are removed by this study's own solution of Komsa and Pasquarello's model for layered dielectrics. The single points are only of the charges that HSE06 holds. So small a cell can't show a shallow level. A layer's band edges are calculated apart, in the same functional on a k-mesh, and lined up by the potential at its inner atoms. They are the bulk material's, and lack a thin layer's confinement, though a monolayer's are those of the lone sheet. A crystal's have r²SCAN's shift from spin–orbit coupling, which nothing else has, and a glass's lie in the tails of its bands. No energy has vibrations or temperature.", "known_errors": "Against 10 measured activation energies of H₂'s reaction with dangling bonds and of the H's loss, with zero-point terms, HSE06 was 0.35 eV off on average (16% of their size). That missed our marks, but beat predicting no change between like cases. The others' mean misses were: HISS 0.36 eV (17%), r²SCAN 0.39 eV (18%). At the Si and Ge of a channel, its barriers counted from H₂ in the gas were on average 0.33 eV too low (21%), and its energies to free an H atom 0.48 eV too high (18%). Some of the measured barriers count from H₂ dissolved in the oxide, which could move that first error by 0.1 eV (6%) either way. Those are all in Si, SiGe, SiC or SiO₂, and no other material's, passivant's or step's energy was checked. r²SCAN's anharmonic X–H stretches were on average 2.6% from 12 measured ones, some of them on free surfaces. That failed our check, as it did no better between like cases than predicting no change. Against 10 measured levels of dangling bonds at Si and SiC under SiO₂, HSE06 was 0.58 eV off on average (28% of the gap). That failed our check, as it did no better between like cases than predicting no change. On Si its +1/0 levels were on average 0.31 eV too low (28%), and its 0/−1 levels 0.13 eV too high (12%). On SiC those of a C adatom over a second-layer C, which may not be the measured centre, were 2.01 eV too high (62%). On the hollow site, which was tried afterwards, its +1/0 level was 0.43 eV too low (13%), and its 0/−1 level 0.92 eV too high (28%). Against 46 measured levels of main-group defects in bulk crystals, placed in the middle of such stacks' channels, HSE06 gave a value for 43, and was 0.13 eV off on average (7% of the gap). That missed our marks, but beat predicting no change between like cases. Against 24 measured levels of transition metals placed likewise, HSE06 was 0.18 eV off on average (13% of the gap). That passed our check. Against 9 measured levels in insulators, which are less surely assigned, HSE06 gave a value for 7, and was 0.54 eV off on average (8% of the insulator's calculated gap), mostly too low. That missed our marks, but beat predicting no change between like cases. Against 36 measured valence offsets at insulators, HSE06 was 0.73 eV off on average (36% of their size), mostly too low. That missed our marks, but beat predicting no change between like cases. HSE06's isotropic hyperfine couplings were a median of 22% from 9 measured ones. That missed our marks, but beat predicting no change between like cases. This stack's HSE06 barrier for holes from 4H-SiC into amorphous SiO₂, at its (0001) face, is 0.64 eV (23%) under the median of 4 laboratories' measurements, which span 1.1 eV. This stack's HSE06 barrier for electrons from the valence edge of 4H-SiC into amorphous SiO₂, at its (0001) face, is 0.72 eV (12%) under one laboratory's measurement. A 4×4 k-mesh moved r²SCAN's formation energies of seven defects by up to 0.03 eV (about 1%) in a stack on Si that is 12 Å wide, and a Si vacancy's by 0.18 eV (about 5%) in one of 11 Å. The search for forms had one round unless the method says two, and it can miss a lower one, above all in a glass. After one round, a harder search put some charge over 0.1 eV lower in r²SCAN in 18 of 70 random defects, by 0.55 eV on average (19% of those formation energies) and up to 1.3. After two, a third round did so in 8 of 50 others, by 0.47 eV on average (23% of those formation energies) and up to 1.0. A state with fewer than two unpaired electrons had our DFT code's light search for lower electronic states, and its standard one lowered none of 180 such states. In 139 defects, VASP's r²SCAN levels on the same structures differed by 0.02 eV on average (0.8% of the first layer's HSE06 gap). In 73 cases drawn at random, a wider search from another seed found a passivated form over 0.1 eV lower in r²SCAN for 21, by up to 3.44 eV (74% of its binding energy). In 69 cases, VASP's r²SCAN binding energy on the same structures differed by 0.03 eV on average (0.5%).", "notes": ["At a level outside the gap of 4H-SiC, one of the two charges would in time give its carrier to those bands. It stays at the defect here, since this thin cell's gap is wider or its own atoms hold it.", "Bare: In HSE06's charge −2 one of the stack's own H atoms has left its bond (C2–H187), which makes another defect. Its energy and levels include that reaction.", "Bare: The defect may have further levels in its own layer's wider gap, since a charge whose orbital lies in the bands of 4H-SiC can't be kept on it here.", "With the passivant: The defect may have further levels in its own layer's wider gap, since a charge whose orbital lies in the bands of 4H-SiC can't be kept on it here."], "conventions": "Edges, levels and orbitals count from each functional's own valence edge of 4H-SiC, where that layer comes nearest to the bare defect. A built-in field makes that edge vary with depth, which moves any energy that changes the charge. A binding energy is what it takes to remove the passivant, and a reaction energy is negative where passivation gives energy off. A solid element has its r²SCAN structure, a dense k-mesh, and no spin unless it's Cr, Mn, Fe, Co or Ni. An energy at an edge or at mid-gap has the Fermi level there in 4H-SiC, and each defect in its lowest held charge. Atoms keep their numbers in the clean stack, added ones follow those, and z runs across the layers. Each near atom is at its periodic image nearest the defect, so a bond may cross the cell's edge. An IAO charge is an atom's charge in our DFT code's intrinsic atomic orbitals.", "band_edges_eV": {"HSE06": {"4H-SiC": {"valence": 0.0, "conduction": 3.13}, "amorphous SiO₂": {"valence": -2.32, "conduction": 5.15}}, "HISS": {"4H-SiC": {"valence": 0.0, "conduction": 3.67}, "amorphous SiO₂": {"valence": -2.64, "conduction": 5.91}}, "TASK": {"4H-SiC": {"valence": 0.0, "conduction": 2.96}, "amorphous SiO₂": {"valence": -2.08, "conduction": 6.42}}, "r²SCAN": {"4H-SiC": {"valence": 0.0, "conduction": 2.6}, "amorphous SiO₂": {"valence": -1.89, "conduction": 4.48}}, "G₀W₀ from HSE06, in the bulk crystal, on HSE06's scale, with no like correction to the defect's levels": {"known_error": "G₀W₀'s edges aren't shown to be better than the hybrids'. It has no vertex terms or vibrations, its gap of Si is 1.41 eV, or 26% over the 1.12 measured at room temperature, and a start from r²SCAN made seven crystals' gaps 6 to 15% narrower.", "4H-SiC": {"valence": -0.68, "conduction": 3.01}}}, "binding_energy_eV": {"against a free S atom": {"with both in charge +1": {"HSE06": 4.19, "HISS": 4.04}, "with both in charge 0": {"HSE06": 3.44, "HISS": 3.49, "r²SCAN": 3.59}, "with both in charge −1": {"HSE06": 3.16, "HISS": 3.22, "r²SCAN": 3.29}, "with both in charge −2": {"HSE06": 2.66, "HISS": 2.61, "r²SCAN": 2.73}, "at the valence edge": {"HSE06": 3.53, "HISS": 3.77, "r²SCAN": 3.59}, "at mid-gap": {"HSE06": 3.44, "HISS": 3.49, "r²SCAN": 3.59}, "at the conduction edge": {"HSE06": 3.44, "HISS": 3.49, "r²SCAN": 3.59}}}, "reaction_energy_at_mid-gap_eV": {"exchanging atoms with orthorhombic S₈": {"HSE06": -0.6, "HISS": -0.79, "r²SCAN": -0.65}, "from H₂S, giving off H₂": {"HSE06": -0.17, "HISS": -0.3, "r²SCAN": -0.37}}, "effect on the gap of 4H-SiC": {"bare, it is neutral across the gap; with the passivant, it has a deep level in the gap": ["HSE06", "HISS"], "bare, it is neutral across the gap; with the passivant, it is neutral across the gap": ["TASK", "r²SCAN"]}, "lowest_held_charges_as_the_Fermi_level_rises_through_that_gap": {"bare": {"HSE06": ["0"], "HISS": ["0"], "TASK": ["0"], "r²SCAN": ["0"]}, "passivated": {"HSE06": ["+1", "0"], "HISS": ["+1", "0"], "TASK": ["0"], "r²SCAN": ["0"]}}, "charge_transition_levels_eV": {"bare": {"+1/0": {"HSE06": -0.66, "HISS": -0.26, "TASK": -0.74, "r²SCAN": -0.93}, "0/−1, which are never the lowest together in HSE06": {"HSE06": 3.97, "HISS": 4.42, "TASK": 3.55, "r²SCAN": 3.38}, "0/−2": {"HSE06": 3.61, "HISS": 4.0, "TASK": 3.09, "r²SCAN": 3.09}, "−1/−2, which are never the lowest together in HSE06": {"HSE06": 3.26, "HISS": 3.58, "TASK": 2.63, "r²SCAN": 2.79}}, "passivated": {"+1/0": {"HSE06": 0.09, "HISS": 0.29, "TASK": -0.18}, "0/−1, which are never the lowest together in HSE06": {"HSE06": 4.26, "HISS": 4.69, "TASK": 3.95, "r²SCAN": 3.68}, "0/−2": {"HSE06": 4.01, "HISS": 4.44, "TASK": 3.69, "r²SCAN": 3.52}, "−1/−2, which are never the lowest together in HSE06": {"HSE06": 3.75, "HISS": 4.2, "TASK": 3.43, "r²SCAN": 3.35}}}, "agreement_of_the_functionals": {"spread_of_the_binding_energy_at_mid-gap": "0.15 eV, or 4% of HSE06's binding energy", "all_give_the_reaction_with_the_elements_one_sign": true}, "bare_at_mid-gap_in_HSE06": [{"charge": "0", "net_spin_moment_mu_B": 0, "atoms": [{"atom": "C3", "bonds_angstrom": {"Si17": 1.899, "Si18": 1.903, "Si20": 1.98, "Si214": 2.029}, "bond_angles_degrees": [93.6, 102.2, 104.2, 104.6, 107.6, 140.9], "iao_charge": -1.04, "iao_charge_in_the_clean_stack": -0.56}, {"atom": "Si214", "bonds_angstrom": {"O261": 1.603, "O271": 1.64, "O242": 1.66, "C3": 2.029}, "bond_angles_degrees": [101.3, 102.5, 103.0, 105.5, 119.4, 122.0], "iao_charge": 1.62, "iao_charge_in_the_clean_stack": 1.79}], "distances_across_the_defect_angstrom": {"C3–Si214": 2.03}, "new_bonds_angstrom": {"C3–Si214": 2.03}, "largest_move_of_a_host_atom_angstrom": {"within 5 Å": 0.52, "beyond": 0.2}, "included_correction_for_periodic_images_eV": 0.0}], "passivated_in_HSE06": [{"charge": "+1", "net_spin_moment_mu_B": 1, "atoms": [{"atom": "S283", "bonds_angstrom": {"C3": 1.724, "Si214": 2.184}, "bond_angles_degrees": [107.6], "iao_charge": 0.26}], "new_bonds_angstrom": {"C3–S283": 1.72, "Si214–S283": 2.18}, "largest_move_of_a_host_atom_angstrom": {"within 5 Å": 0.32, "beyond": 0.1}, "hirshfeld_spins": {"S283": 0.48, "C3": 0.14}, "hyperfine_couplings_MHz": [{"atom": "S283", "isotope": "S-33", "isotropic": 24.3, "principal_values": [-36.9, -34.1, 143.9]}, {"atom": "Si17", "isotope": "Si-29", "isotropic": -65.0, "principal_values": [-83.1, -57.0, -54.7]}, {"atom": "C3", "isotope": "C-13", "isotropic": 7.4, "principal_values": [-11.5, -10.9, 44.8]}, {"atom": "O273", "isotope": "O-17", "isotropic": -20.1, "principal_values": [-32.7, -13.9, -13.8]}], "localised_orbitals": [{"eV": 0.29, "spin": "down", "filling": 0.0, "share_on_the_near_atoms": 0.83, "largest_shares": {"S283": 0.45, "C3": 0.15}}], "included_correction_for_periodic_images_eV": 0.12}, {"charge": "0", "net_spin_moment_mu_B": 0, "atoms": [{"atom": "S283", "bonds_angstrom": {"C3": 1.814, "Si214": 2.108}, "bond_angles_degrees": [105.5], "iao_charge": -0.13}], "new_bonds_angstrom": {"C3–S283": 1.81, "Si214–S283": 2.11}, "largest_move_of_a_host_atom_angstrom": {"within 5 Å": 0.25, "beyond": 0.05}, "localised_orbitals": [{"eV": -0.06, "spin": "both", "filling": 1.0, "share_on_the_near_atoms": 0.39, "largest_shares": {"S283": 0.23, "C3": 0.05}}, {"eV": -0.02, "spin": "both", "filling": 1.0, "share_on_the_near_atoms": 0.39, "largest_shares": {"S283": 0.22, "C3": 0.06}}], "included_correction_for_periodic_images_eV": 0.0, "near_atoms_angstrom": {"S283": [0.0, 0.0, 0.0], "C3": [0.0, 0.55, 1.73], "Si214": [-1.91, 0.5, -0.75], "H187": [0.78, -2.42, 0.63], "Si17": [-0.42, -1.17, 2.31], "O260": [0.23, -1.13, -2.64], "O261": [-1.5, 1.5, -1.96], "O273": [0.86, 2.6, -1.05], "O275": [2.43, 0.18, -1.7], "Si20": [1.75, 1.11, 2.15], "O242": [-2.71, -0.92, -1.01], "C2": [0.86, -2.39, 1.72], "O271": [-2.77, 1.41, 0.27], "C13": [-2.13, -1.69, 1.7], "Si18": [-1.24, 1.83, 2.33], "Si208": [-0.1, 2.29, -2.33], "Si212": [1.45, -0.08, -2.96]}}, {"charge": "−1", "net_spin_moment_mu_B": 1, "atoms": [{"atom": "S283", "bonds_angstrom": {"Si214": 2.039}, "iao_charge": -0.46}, {"atom": "C3", "bonds_angstrom": {"Si18": 1.8, "Si20": 1.802, "Si17": 1.826}, "bond_angles_degrees": [115.2, 115.5, 117.1], "iao_charge": -1.01, "iao_charge_in_the_clean_stack": -0.56}], "new_bonds_angstrom": {"Si214–S283": 2.04}, "largest_move_of_a_host_atom_angstrom": {"within 5 Å": 0.43, "beyond": 0.18}, "hirshfeld_spins": {"C3": 0.34, "S283": 0.32, "Si18": 0.06}, "hyperfine_couplings_MHz": [{"atom": "C3", "isotope": "C-13", "isotropic": 209.2, "principal_values": [169.5, 169.9, 288.1]}, {"atom": "S283", "isotope": "S-33", "isotropic": 79.5, "principal_values": [42.4, 43.3, 152.8]}, {"atom": "O260", "isotope": "O-17", "isotropic": -33.6, "principal_values": [-40.0, -30.4, -30.4]}, {"atom": "Si20", "isotope": "Si-29", "isotropic": 22.9, "principal_values": [20.0, 24.0, 24.6]}], "localised_orbitals": [{"eV": 0.35, "spin": "down", "filling": 1.0, "share_on_the_near_atoms": 0.56, "largest_shares": {"S283": 0.23, "C3": 0.16, "C32": 0.06, "O271": 0.04}}, {"eV": 0.62, "spin": "up", "filling": 1.0, "share_on_the_near_atoms": 0.83, "largest_shares": {"S283": 0.54}}, {"eV": 0.75, "spin": "down", "filling": 1.0, "share_on_the_near_atoms": 0.84, "largest_shares": {"S283": 0.54}}, {"eV": 2.85, "spin": "up", "filling": 1.0, "share_on_the_near_atoms": 0.81, "largest_shares": {"S283": 0.33, "C3": 0.33}}], "included_correction_for_periodic_images_eV": 0.11}, {"charge": "−2", "net_spin_moment_mu_B": 0, "atoms": [{"atom": "S283", "bonds_angstrom": {"Si214": 2.021, "Si201": 2.487}, "bond_angles_degrees": [71.9], "iao_charge": -0.57}], "new_bonds_angstrom": {"Si201–S283": 2.49, "Si214–S283": 2.02}, "largest_move_of_a_host_atom_angstrom": {"within 5 Å": 0.77, "beyond": 0.24}, "localised_orbitals": [{"eV": 1.09, "spin": "both", "filling": 1.0, "share_on_the_near_atoms": 0.67, "largest_shares": {"S283": 0.31, "C3": 0.12, "C32": 0.07, "O242": 0.05}}, {"eV": 1.58, "spin": "both", "filling": 1.0, "share_on_the_near_atoms": 0.79, "largest_shares": {"S283": 0.43, "C13": 0.12}}, {"eV": 3.0, "spin": "both", "filling": 1.0, "share_on_the_near_atoms": 0.72, "largest_shares": {"C3": 0.41, "S283": 0.21}}], "included_correction_for_periodic_images_eV": 0.39}], "higher_forms_with_the_passivant": {"charge −1": {"r²SCAN": [{"eV_higher": 0.55, "net_spin_moment_mu_B": 1, "new_bonds_angstrom": {"C3–S283": 1.86, "Si214–S283": 2.22}}]}}, "charges_tried_and_not_held_with_the_passivant": {"HSE06": {"+2": "a hole lay in the stack's own filled states, wholly or in part"}, "r²SCAN": {"+4": "a hole lay in the stack's own filled states, wholly or in part", "+2": "a hole lay in the stack's own filled states, wholly or in part", "+1": "a hole lay in the stack's own filled states, wholly or in part"}}, "run_times": ["r²SCAN relaxation in our DFT code, 27 runs (281 to 282 atoms): 48 to 423 s each on 16 vCPUs (AMD EPYC, Intel Xeon).", "search of the defect's forms with the learned potential PET-MAD, 4 runs (281 to 282 atoms): 193 to 546 s each on 16 vCPUs (AMD EPYC, Intel Xeon).", "r²SCAN single point with a search for lower states in our DFT code, 7 runs (281 to 282 atoms): 100 to 412 s each on 16 vCPUs (AMD EPYC, Intel Xeon).", "r²SCAN rough single points on the proposed forms in our DFT code, 8 runs (281 to 282 atoms): 48 to 130 s each on 16 vCPUs (AMD EPYC, AMD EPYC 9755, Intel Xeon, Intel Xeon 6975P-C, Intel Xeon Platinum 8488C).", "relaxations with a learned potential, and not DFT, 15 runs (281 to 282 atoms): 7 to 16 s each on one shared H100.", "HSE06 relaxation in our DFT code (282 atoms): 221 s on 16 vCPUs (AMD EPYC).", "HSE06 single point with a search for lower states in our DFT code, 6 runs (281 to 282 atoms): 29 to 62 s each on one H200.", "HSE06 relaxation in our DFT code, 5 runs (281 atoms): 13 to 28 s each on one H200.", "HISS single point with a search for lower states in our DFT code, 5 runs (281 to 282 atoms): 44 to 56 s each on one H200.", "TASK single point with a search for lower states in our DFT code, 5 runs (281 to 282 atoms): 84 to 288 s each on 16 vCPUs (AMD EPYC, Intel Xeon).", "r²SCAN relaxation in our DFT code, 15 runs (282 atoms): 11 to 26 s each on one H100.", "r²SCAN single point with a search for lower states in our DFT code, 3 runs (282 atoms): 11 to 13 s each on one H100.", "HSE06 relaxation in our DFT code, 5 runs (282 atoms): 17 to 65 s each on one H100.", "HSE06 single point with a search for lower states in our DFT code, 4 runs (282 atoms): 33 to 43 s each on one H100.", "HISS single point with a search for lower states in our DFT code, 4 runs (282 atoms): 50 to 53 s each on one H100.", "TASK single point with a search for lower states in our DFT code, 4 runs (282 atoms): 11 to 16 s each on one H100."]}